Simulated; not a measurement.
{"formula": "PbO", "space_group": "Pbcm", "property": "phonon spectrum", "method": {"name": "harmonic phonons by finite displacements in r²SCAN+rVV10", "program": "The DFT code for the forces and phonopy 4.13 for the interpolation, with our own scripts for the force constants and sums", "known_error": "In our tests of r²SCAN on insulators without moments, the highest optical frequency at Γ, without any longitudinal shift, was typically 1.3% from the measured one (91 crystals) and the entropy at 298 K 1.2% (62), with nine in ten within about 6 and 4%, but one soft polar mode was 30% too low."}, "notes": ["The force constants are from frozen waves at 10 distinct wavevectors, on a superlattice that is at least 11 Å across.", "The LO–TO splitting is from Born charges and ε∞ found by perturbation theory with r²SCAN.", "The optical frequencies at Γ are without the shift of the longitudinal modes.", "The sums over the modes are given whether or not the crystal survives to each temperature, and leave out anharmonicity and thermal expansion.", "An instability between the calculated wavevectors could be missed, as could a weak one to a uniform strain.", "The Debye temperature is that of a Debye spectrum with the same mean frequency, and can lie far from the usual one, which rests on the sound waves.", "Wavevectors q are in the reciprocal axes of the conventional cell.", "The vibrations are calculated without spin–orbit coupling, which can shift them with such heavy atoms.", "The remaining notes are on the crystal's structure and ground state.", "The gap in r²SCAN+rVV10 is typically 20 to 30% too narrow, by our tests.", "With spin–orbit coupling a gap in r²SCAN+rVV10 is usually too narrow, so it needn't be nearer the real one than the gap without."], "caution": "Some of these results are doubtful; see the notes after them.", "values": {"has_imaginary_modes": null, "highest_frequency_cm-1": 535, "optical_frequencies_at_gamma_cm-1": [57, 60, 67, 72, 74, 89, 90, 104, 129, 147, 233, 292, 296, 300, 329, 359, 363, 363, 401, 432, 443], "highest_longitudinal_frequency_at_gamma_cm-1": 534, "frequencies_at_zone_boundary_cm-1": {"q = (1/2, 0, 0)": [10, 20, 36, 53, 67, 71, 71, 78, 86, 91, 100, 127, 146, 226, 298, 300, 301, 323, 356, 366, 386, 405, 443, 533], "q = (0, 1/2, 0)": [33, 33, 47, 47, 68, 68, 76, 76, 90, 90, 139, 139, 155, 155, 320, 320, 337, 337, 338, 338, 425, 425, 469, 469], "q = (1/2, 1/2, 0)": [41, 41, 51, 51, 73, 73, 73, 73, 86, 86, 137, 137, 155, 155, 319, 319, 333, 333, 352, 352, 439, 439, 461, 461], "q = (1/2, 1/2, 1/2)": [42, 42, 42, 42, 75, 75, 75, 75, 135, 135, 135, 135, 279, 279, 279, 279, 342, 342, 342, 342, 472, 472, 472, 472], "q = (1/2, 0, 1/2)": [44, 44, 63, 63, 72, 72, 96, 96, 121, 121, 132, 132, 246, 246, 289, 289, 339, 339, 372, 372, 415, 415, 482, 482], "q = (0, 1/2, 1/2)": [45, 45, 45, 45, 78, 78, 78, 78, 132, 132, 132, 132, 277, 277, 277, 277, 339, 339, 339, 339, 466, 466, 466, 466], "q = (0, 0, 1/2)": [47, 47, 64, 64, 80, 80, 92, 92, 122, 122, 130, 130, 244, 244, 289, 289, 336, 336, 373, 373, 412, 412, 454, 454]}, "dispersion_cm-1": {"(ζ, 0, 0)": {"ζ = 0": [0, 0, 0, 57, 60, 67, 72, 74, 89, 90, 104, 129, 147, 233, 292, 296, 300, 329, 359, 363, 368, 401, 432, 534], "ζ = 1/8*": [3, 11, 15, 51, 61, 67, 72, 76, 89, 90, 104, 129, 147, 233, 293, 297, 300, 328, 362, 362, 368, 401, 433, 535], "ζ = 1/4*": [6, 18, 26, 46, 63, 68, 71, 78, 89, 90, 103, 128, 146, 231, 296, 298, 300, 327, 359, 367, 372, 402, 438, 535], "ζ = 3/8*": [9, 20, 34, 50, 66, 70, 71, 78, 87, 91, 101, 128, 146, 228, 298, 299, 301, 324, 357, 367, 382, 404, 442, 534], "ζ = 1/2": [10, 20, 36, 53, 67, 71, 71, 78, 86, 91, 100, 127, 146, 226, 298, 300, 301, 323, 356, 366, 386, 405, 443, 533]}, "(0, ζ, 0)": {"ζ = 0": [0, 0, 0, 57, 62, 67, 72, 74, 89, 90, 104, 129, 147, 233, 296, 300, 326, 329, 363, 363, 401, 432, 443, 483], "ζ = 1/8*": [9, 15, 15, 58, 61, 67, 72, 81, 89, 90, 104, 129, 147, 225, 301, 303, 326, 327, 361, 362, 402, 430, 446, 482], "ζ = 1/4*": [18, 28, 29, 57, 59, 67, 72, 85, 89, 101, 102, 131, 146, 206, 312, 313, 324, 325, 356, 358, 407, 429, 453, 481], "ζ = 3/8*": [26, 36, 38, 54, 62, 71, 71, 81, 88, 95, 127, 134, 143, 182, 320, 321, 326, 326, 348, 348, 416, 429, 461, 476], "ζ = 1/2": [33, 33, 47, 47, 68, 68, 76, 76, 90, 90, 139, 139, 155, 155, 320, 320, 337, 337, 338, 338, 425, 425, 469, 469]}, "(0, 0, ζ)": {"ζ = 0": [0, 0, 0, 57, 60, 67, 72, 89, 90, 104, 129, 147, 233, 292, 296, 300, 329, 359, 363, 363, 401, 404, 432, 443], "ζ = 1/8": [11, 18, 29, 61, 63, 63, 81, 89, 93, 103, 129, 147, 242, 275, 281, 295, 346, 350, 360, 381, 397, 406, 434, 445], "ζ = 1/4*": [16, 35, 52, 57, 65, 76, 86, 94, 102, 102, 128, 145, 252, 257, 267, 286, 348, 350, 358, 395, 402, 412, 440, 456], "ζ = 3/8*": [35, 52, 53, 66, 73, 83, 85, 96, 111, 114, 126, 140, 236, 264, 267, 294, 331, 353, 359, 389, 410, 411, 447, 458], "ζ = 1/2": [47, 47, 64, 64, 80, 80, 92, 92, 122, 122, 130, 130, 244, 244, 289, 289, 336, 336, 373, 373, 412, 412, 454, 454]}}, "density_of_states": {"bin_width_cm-1": 40, "percent_of_modes": [7, 20, 14, 10, 1, 2, 7, 9, 10, 5, 6, 8, 2, 0]}, "mean_frequency_cm-1": 216, "mean_frequency_by_element_cm-1": {"Pb": 90, "O": 341}, "debye_temperature_of_the_mean_frequency_K": 414, "widest_gap_cm-1": 0, "zero_point_energy_meV_per_atom": 40.1, "vibrational_free_energy_meV_per_atom": {"50 K": 39, "100 K": 34, "200 K": 13, "298 K": -17, "600 K": -150, "1000 K": -385}, "vibrational_entropy_J_per_K_mol_atoms": {"50 K": 6.2, "100 K": 13.7, "200 K": 25.2, "298 K": 33.5, "600 K": 49.9, "1000 K": 62.3}, "isochoric_heat_capacity_J_per_K_mol_atoms": {"50 K": 8.4, "100 K": 13.5, "200 K": 19.6, "298 K": 22.1, "600 K": 24.2, "1000 K": 24.7}, "isochoric_specific_heat_at_298_K_J_per_g_K": 0.198, "mean_on_site_force_constant_N_per_m": {"Pb": 146, "O": 119}, "rms_displacement_along_one_axis_at_298_K_Å": null, "rms_displacement_along_one_axis_at_0_K_Å": null, "rms_displacement_by_axis_at_298_K_Å": null}, "measured": ["The measured standard entropy is 34.35 J/(K·mol of atoms), at 298.15 K (quoted by the CRC Handbook of Chemistry and Physics, 2000).", "A measured entropy includes any share of the spins and of the conduction electrons, and what expansion adds, which a value at a fixed volume leaves out.", "Measured: heat capacity 45.78 J/(mol K) (yellow, orthorhombic, 298 K).", "Measured: heat capacity 45.8 J/(mol K) (massicot, 298.15 K).", "Measured: standard entropy 68.7 J/(mol K) (298.15 K, evaluated compilation).", "Measured: standard entropy 69 J/(mol K) (β, orthorhombic).", "Measured: standard entropy 68.701 J/(mol K) (yellow, powder, 298.15 K, low-temperature calorimetry)."], "structure": {"cell": {"a": 5.93, "b": 5.509, "c": 4.706}, "sites": [["Pb", "4d", 0.2298, 0.0109, 0.25], ["O", "4d", 0.1329, 0.407, 0.25]], "relaxed_in": "r²SCAN+rVV10", "starting_structure": "a measured one from the Crystallography Open Database"}, "ground_state": {"method": "r²SCAN+rVV10", "program": "dft", "energy_above_hull_meV_per_atom": 0, "magnetic_order": "none"}, "notes_on_the_results": {"notes": ["No mode is imaginary at the wavevectors that were calculated. Between them the interpolation dips to 8i cm⁻¹ in a few modes, which is probably its own error. Calculated directly at q = (0, 0, 1/8), where it gave 8i, the lowest mode is 11 cm⁻¹.", "The zone's boundary is listed only where a wave doubles the cell. The softest mode there has 93% of its kinetic energy on Pb, and moves the atoms mostly along b.", "The spectrum has no gap wider than 6 cm⁻¹.", "The displacements are unsettled and may be far off, and the sums at 50 to 200 K are less sure than the rest, since they rest on the longest waves, which the interpolation makes too soft.", "A mode at Γ or on the zone's boundary is too soft, beside the calculation's noise, to be sure of its frequency or that it's real.", "The dispersion's lines are in the reciprocal axes of the conventional cell, and run from Γ up to the wave that doubles the primitive cell. A point with * is interpolated, which is least sure for the lowest branches, and can make a real mode imaginary. At ζ = 0 the longitudinal modes have their shift for that direction. Here the interpolation may well make the lowest modes too soft."]}, "run_times": {"this_property": ["r²SCAN+rVV10 single point, 2 runs (8 atoms): 10 s (192 k-points) and 13 s (240 k-points) on 4 vCPUs (AMD EPYC).", "r²SCAN+rVV10 single point, 48 runs: from 6 s (8 atoms, 192 k-points) to 79 s (64 atoms, 30 k-points) on 16 vCPUs (AMD EPYC), summing to 17 min.", "r²SCAN DFPT permittivity and Born charges with their ground state (8 atoms, 96 k-points, further k-points of its own for the field's response): 9 s on 16 vCPUs (AMD EPYC).", "phonopy, phonon spectrum and thermal properties from given force constants (8 atoms): 3 s on 4 vCPUs (AMD EPYC).", "phonopy, phonon density of states from given force constants (8 atoms): 2 s on 4 vCPUs (AMD EPYC).", "phonopy, phonon dispersion from given force constants (8 atoms): 1 s on 4 vCPUs (AMD EPYC).", "Together these used 4.5 vCPU-hours."]}}